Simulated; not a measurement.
{"formula": "C2H8FN4O4P", "space_group": "Cc", "property": "Bader charges", "method": {"name": "r²SCAN+rVV10, with Bader's analysis of the density", "program": "our DFT code", "known_error": "In our tests on over 100 crystals, our DFT code's and VASP's mean charges of an element differed by 0.01 e in the median, and by about 0.3 e at most, in perchlorates, where our DFT code's match a calculation with all the electrons."}, "notes": ["Sites are numbered by element in the order of the structure's list, and are given only where an element's atoms differ by 0.05 e or more.", "A Bader charge is not an oxidation state: in a salt it's usually smaller, and in an alloy it also counts how the atoms share the space.", "Our own script averages the atoms' charges, and gives any maximum of the density on a bond between two like atoms of a non-metal or metalloid to those atoms.", "The remaining notes are on the crystal's structure and ground state.", "In a crystal of molecules, the gap in r²SCAN+rVV10 was typically 35 to 45% narrower than by G₀W₀ in our tests."], "values": {"mean_charges_e": {"C": 1.94, "H": 0.53, "P": 3.88, "O": -1.46, "N": -1.33, "F": -0.85}, "charges_of_unlike_sites_e": {"C1": 1.84, "C2": 2.04, "H1": 0.54, "H2": 0.49, "H3": 0.5, "H4": 0.52, "H5": 0.52, "H6": 0.49, "H7": 0.49, "H8": 0.68, "O1": -1.54, "O2": -1.27, "O3": -1.54, "O4": -1.48}, "mean_basin_volumes_Å3": {"C": 4.1, "H": 2.5, "P": 2.9, "O": 17.5, "N": 15.5, "F": 15.4}}, "structure": {"cell": {"a": 6.613, "b": 6.873, "c": 15.963, "beta": 98.7}, "sites": [["C", "4a", 0, 0.0337, 0], ["C", "4a", 0.2485, 0.4425, 0.0896], ["H", "4a", 0.068, 0.0844, 0.6174], ["H", "4a", 0.0854, 0.3317, 0.1736], ["H", "4a", 0.2443, 0.0647, 0.9372], ["H", "4a", 0.2128, 0.4055, 0.446], ["H", "4a", 0.3068, 0.0113, 0.5401], ["H", "4a", 0.3514, 0.2934, 0.2007], ["H", "4a", 0.4092, 0.3526, 0.3842], ["H", "4a", 0.4786, 0.043, 0.3213], ["P", "4a", 0.289, 0.2106, 0.7728], ["O", "4a", 0.0919, 0.2797, 0.7979], ["O", "4a", 0.1003, 0.4943, 0.5407], ["O", "4a", 0.2916, 0.1417, 0.6845], ["O", "4a", 0.3898, 0.0625, 0.8417], ["N", "4a", 0.1963, 0.0342, 0.9931], ["N", "4a", 0.2302, 0.3457, 0.1605], ["N", "4a", 0.3616, 0.4031, 0.4375], ["N", "4a", 0.4479, 0.4656, 0.0736], ["F", "4a", 0.4479, 0.3832, 0.7876]], "relaxed_in": "r²SCAN+rVV10", "starting_structure": "a measured one from the Crystallography Open Database"}, "ground_state": {"method": "r²SCAN+rVV10", "program": "our DFT code", "energy_above_hull_meV_per_atom": 28, "magnetic_order": "none"}, "run_times": {"this_property": ["Our DFT code, r²SCAN+rVV10 single point with Bader charges (40 atoms, 120 k-points): 33 s on 16 vCPUs (AMD EPYC)."]}}